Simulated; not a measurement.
{"formula": "Na3MoN3", "space_group": "Cc", "property": "effective masses", "method": {"name": "r²SCAN without spin–orbit coupling or phonons, as the bare bands' conductivity masses, averaged over each edge's carriers at 300 K", "program": "The DFT code and BoltzTraP2 26.3.1", "known_error": "We have no test on bands as narrow as its holes', whose masses depend strongly on the functional, and whose real carriers often hop as small polarons, while in our tests the electrons' masses of 12 semiconductors were 8% off HSE06's."}, "notes": ["A carrier's mass is the harmonic mean over directions.", "The distance to the next band is the least at one k-point, among the states within 0.1 eV of the edge.", "A density-of-states mass gives the effective density of states at 300 K, and can lie under the conductivity mass where a band isn't parabolic.", "The remaining notes are on the crystal's structure and ground state.", "The gap in r²SCAN is typically 20 to 30% too narrow, by our tests."], "values": {"electron_mass_mₑ": 0.85, "electron_masses_by_direction_mₑ": {"normal to the bc plane": 0.44, "along b": 1.5, "along c": 1.7}, "electron_density_of_states_mass_mₑ": 1.0, "effective_density_of_conduction_states_at_300_K_per_cm3": 2.5e+19, "conduction_bottom_at": "Γ", "distance_to_the_next_conduction_band_eV": 0.91, "hole_mass_mₑ": 5.2, "hole_masses_by_direction_mₑ": {"at 8° from the normal to the ab plane": 2.7, "at 8° from a": 8.7, "along b": 11}, "hole_density_of_states_mass_mₑ": 4.6, "effective_density_of_valence_states_at_300_K_per_cm3": 2.5e+20, "valence_top_at": "Γ", "distance_to_the_next_valence_band_eV": 0.02}, "structure": {"cell": {"a": 13.651, "b": 10.923, "c": 6.331, "beta": 116.82}, "sites": [["Na", "4a", 0, 0.0166, 0], ["Na", "4a", 0.0179, 0.4788, 0.432], ["Na", "4a", 0.1467, 0.2359, 0.5335], ["Na", "4a", 0.2569, 0.4788, 0.259], ["Na", "4a", 0.2661, 0.036, 0.9712], ["Na", "4a", 0.3858, 0.2897, 0.0401], ["Mo", "4a", 0.1285, 0.2599, 0.9912], ["Mo", "4a", 0.381, 0.2377, 0.5653], ["N", "4a", 0.0292, 0.3037, 0.1198], ["N", "4a", 0.0817, 0.13, 0.7957], ["N", "4a", 0.1381, 0.389, 0.8252], ["N", "4a", 0.2746, 0.2226, 0.2387], ["N", "4a", 0.3441, 0.1342, 0.7401], ["N", "4a", 0.3769, 0.3924, 0.6617]], "relaxed_in": "r²SCAN", "starting_structure": "a calculated one from the Materials Project"}, "ground_state": {"method": "r²SCAN", "program": "dft", "energy_above_hull_meV_per_atom": 0, "magnetic_order": "none"}, "run_times": {"this_property": ["r²SCAN single point with band energies, 5 runs (28 atoms, 24 k-points): from 39 s (bands at 44 k-points) to 2.5 min (bands at 320 k-points) on 16 vCPUs, summing to 7.0 min.", "BoltzTraP2, band interpolation and Boltzmann transport (28 atoms, 7 bands, 551 irreducible k-points): 6 s on 4 vCPUs (AMD EPYC).", "Together these used 1.9 vCPU-hours."]}}